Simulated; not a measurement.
{"formula": "C8H11N3O4Zn", "space_group": "P-1", "property": "refractive index and optical absorption", "method": {"name": "r²SCAN+rVV10 by independent particles, moved to HSE06's gap, without excitons, local fields, phonons or spin–orbit coupling", "program": "dft", "known_error": "In our tests on three crystals of molecules or rare-gas atoms the refractive index was 6 to 9% too high, partly because their relaxed cells are denser than the measured ones."}, "notes": ["Local fields, which are strong in a molecule or a molecular ion, would lower the index most along its bonds, and can halve the birefringence, though they hardly changed a carbonate's.", "The onsets rest on HSE06's gap, which is too narrow in such crystals, and leave out excitons, which lower a real edge and so take back much of that error, or reverse it. In our two tests, that gap lay 0.3 and 0.4 eV above the measured edge of absorption.", "Coordinates of k are in the reciprocal axes of the conventional cell.", "The remaining notes are on the crystal's structure and ground state.", "In a crystal of molecules, the gap in r²SCAN+rVV10 was typically 35 to 45% narrower than by G₀W₀ in our tests."], "structure": {"cell": {"a": 7.41, "b": 8.291, "c": 8.926, "alpha": 97.64, "beta": 107.62, "gamma": 102.46}, "sites": [["Zn", "2i", 0.0794, 0.0943, 0.3953], ["C", "2i", 0.0309, 0.7214, 0.3525], ["C", "2i", 0.0484, 0.5616, 0.2632], ["C", "2i", 0.2025, 0.2552, 0.1394], ["C", "2i", 0.3325, 0.0374, 0.7245], ["C", "2i", 0.4178, 0.6088, 0.6687], ["C", "2i", 0.4467, 0.2977, 0.3852], ["C", "2i", 0.4581, 0.9188, 0.164], ["C", "2i", 0.4879, 0.589, 0.8266], ["O", "2i", 0.0229, 0.285, 0.5271], ["O", "2i", 0.072, 0.8537, 0.2989], ["O", "2i", 0.1987, 0.9522, 0.7656], ["O", "2i", 0.3016, 0.0906, 0.5958], ["N", "2i", 0.0149, 0.1926, 0.0448], ["N", "2i", 0.2574, 0.2295, 0.2925], ["N", "2i", 0.3268, 0.3442, 0.0772], ["H", "2i", 0.0191, 0.8109, 0.0753], ["H", "2i", 0.0164, 0.4559, 0.32], ["H", "2i", 0.0524, 0.4672, 0.8609], ["H", "2i", 0.0844, 0.8747, 0.9142], ["H", "2i", 0.1967, 0.5823, 0.2574], ["H", "2i", 0.2662, 0.5527, 0.5927], ["H", "2i", 0.3576, 0.8956, 0.2307], ["H", "2i", 0.391, 0.5151, 0.8779], ["H", "2i", 0.4323, 1.0178, 0.098], ["H", "2i", 0.4307, 0.8034, 0.0757], ["H", "2i", 0.4853, 0.2725, 0.5054]], "relaxed_in": "r²SCAN+rVV10", "starting_structure": "a measured one from the Crystallography Open Database"}, "values": {"refractive_index_at_long_wavelengths": 1.68, "electronic_permittivity": 2.82, "refractive_index_at_589_nm": 1.71, "refractive_index_at_589_nm_by_polarisation": {"at 28° from b": 1.53, "at 49° from a": 1.78, "at 33° from c": 1.81}, "birefringence_at_long_wavelengths": 0.252, "birefringence_at_589_nm": 0.276, "abbe_number": 29, "onset_of_direct_absorption_at_1_per_μm_eV": 4.16, "onset_above_band_gap_eV": 0.0, "onset_of_direct_absorption_at_10_per_μm_eV": 4.2, "direct_absorption_at_589_nm_per_μm": 0, "efficiency_of_an_ideal_solar_cell_0.5_μm_thick_by_direct_absorption_percent": 0.0}, "ground_state": {"method": "r²SCAN+rVV10", "program": "dft", "energy_above_hull_meV_per_atom": 135, "magnetic_order": "none"}, "notes_on_the_results": {"notes": ["Every transition is moved up by 0.87 eV, which makes the least direct gap 4.16 eV, as in HSE06. That is also its band gap.", "The transition across r²SCAN+rVV10's least direct gap, at the zone-boundary point k = (0.5, −0.5, 0), is weak: its Kane energy 2|p|²/m is 0.51 eV, as a mean over polarisations. The first transition at that point whose mean Kane energy is 1 eV or more lies 1.56 eV higher. But absorption is strong just above that gap, so the transition across the least direct gap doesn't describe the edge.", "Some polarisation reaches 1 per μm at 4.16 eV, and at 5.29 eV all of them do, a spread of 1.12 eV. The first polarisation lies at 16° from c and the last at 36° from b, 44° apart. In between, the strongest absorption falls back to 0.60 per μm, at 5.04 eV.", "Up to 11 eV, the mean ε₂, smoothed by 0.1 eV, has 5 peaks, of which the lowest in energy and the most prominent are 0.93 at 4.3 eV, 2.7 at 5.7 eV, 2.6 at 7.0 eV and 3.8 at 7.9 eV.", "The remaining notes are on the crystal's structure and ground state.", "Its volume ends 6% smaller than in the measured structure from which it began. The calculation leaves out thermal and zero-point expansion."]}, "run_times": {"this_property": ["HSE06 single point with band energies (54 atoms, 12 k-points, bands at 6 k-points): 25 s on 16 vCPUs (AMD EPYC).", "r²SCAN+rVV10 single point with independent-particle optics (54 atoms, 36 k-points, 219 bands, k·p interpolation between the k-points): 32 s on 16 vCPUs (AMD EPYC).", "r²SCAN+rVV10 single point with independent-particle optics (54 atoms, 36 k-points, 1 k-point for the optics, 74 empty bands): 25 s on 16 vCPUs (AMD EPYC).", "Together these used 22 vCPU-minutes."]}}